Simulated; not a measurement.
{"formula": "Ti2CN", "space_group": "R-3m", "property": "surface energy and work function", "of": {"face": "(1 0 -1 1)", "terminations": ["N, with Ti at 0.64 Å beneath it as cut", "Ti, with C at 0.65 Å beneath it as cut"]}, "method": {"name": "r²SCAN on a slab", "program": "dft", "known_error": "In our r²SCAN tests, work functions were 0.2 eV too low on average and up to 0.7 (37 faces of 16 crystals), and five elements' mean surface energies within 21% of measurement; compounds' are untested."}, "notes": ["The surface stress is rough: in our test on one face of a metal, it went from 0.8 to 1.9 N/m with the mesh and the thickness.", "The cut breaks 46.1 Ti–Ti (3.01 to 3.05 Å), 19.7 Ti–N (2.15 Å) and 13.2 Ti–C (2.13 Å) bonds per nm², for the two new faces together.", "The slab's two sides differ, so its energy and stress are their means, and any pair of numbers is in the order of the terminations.", "The slab is bare and stoichiometric. A learned potential (PET-OMat) chose its cut and starting positions, from which r²SCAN relaxed it, with its middle held. A reconstruction may have been missed, and no other thickness was tried."], "caution": "The crystal's structure or ground state is in some doubt; see the notes after the results.", "structure": {"cell": {"a": 3.023, "c": 14.855}, "sites": [["Ti", "6c", 0, 0, 0.2508], ["C", "3a", 0, 0, 0], ["N", "3b", 0, 0, 0.5]], "relaxed_in": "r²SCAN", "starting_structure": "a calculated one from the Materials Project", "slab": {"atoms": 24, "thickness_A": 15.5, "surface_cell": {"a": 3.02, "b": 5.25, "gamma": 106.7}}}, "values": {"mean_surface_energy_J_per_m2": 3.16, "work_function_eV": [5.22, 3.2], "mean_tensile_surface_stress_averaged_over_directions_N_per_m": -0.3, "outer_atoms_move_out_from_slab_middle_A": [{"N": -0.23}, {"Ti": -0.18}]}, "ground_state": {"method": "r²SCAN", "program": "dft", "energy_above_hull_meV_per_atom": 8, "magnetic_order": "none"}, "notes_on_the_results": {"notes": ["Another cut of this face gives 2.96 J/m², as the mean of its two sides.", "Another cut of this face gives 2.75 J/m².", "The remaining notes are on the crystal's structure and ground state.", "The crystal lies 8 meV per atom above another structure of this formula, one from our own calculations in space group I4_1/amd."]}, "run_times": {"this_property": ["The learned potential PET-OMat, first guess at the structure, which DFT may not use (4 atoms): 8 s on 4 vCPUs (AMD EPYC).", "The learned potential PET-OMat, screening and relaxations of candidate slabs, 3 runs (at most 112 atoms): from 19 s (1 face) to 54 s (12 faces) on 16 vCPUs (Intel Xeon), summing to 1.7 min.", "r²SCAN relaxation in a fixed cell (28 atoms, 72 k-points, cell with vacuum, 5 steps): 3 s on one H100 GPU.", "r²SCAN relaxation in a fixed cell, 4 runs (cell with vacuum): from 16 s (24 atoms, 84 k-points, 5 steps) to 1.7 min (48 atoms, 42 k-points, 6 steps) on 16 vCPUs (AMD EPYC), summing to 4.0 min.", "r²SCAN single point (28 atoms, 162 k-points, cell with vacuum): 3 s on one H100 GPU.", "r²SCAN single point, 2 runs (4 atoms): 39 s (5,022 k-points) and 43 s (5,148 k-points) on 4 vCPUs.", "r²SCAN single point, 6 runs: from 18 s (8 atoms, 2,772 k-points) to 2.1 min (48 atoms, 99 k-points, cell with vacuum) on 16 vCPUs (AMD EPYC), summing to 5.4 min.", "Together these used 3.0 vCPU-hours and 7 s of an H100.", "These runs were for 5 cuts of its faces together."]}}